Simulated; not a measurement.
{"fragment": "CHCCCH", "formula": "C4H2", "face": "RuAl(110)", "about": "Part of a network of reactions for the thermal atomic layer deposition of RuAl on itself. The slab was cut from the crystal at rev-vdW-DF2's lattice (a = 2.993 Å), and is 6.3 Å thick, with its lowest 50% of atoms held and Al and Ru outermost. In rev-vdW-DF2 its surface energy is 42% above that of the lowest face that was tried, (100), at chemical potentials midway between those of the film's equilibria with its two neighbouring solids. In rev-vdW-DF2's tests of this slab with Cl, CO and an adatom, a finer k-mesh than the energies' moved an energy of adsorption by up to 0.007 eV (0.4%), a wider cell (where the site was the same) by 0.01 eV (0.6%), and more held layers by 0.05 eV (2.7%), where the percentages are of those energies' mean size. The clean slab has no moment in rev-vdW-DF2, but r²SCAN+rVV10 has a magnetic state that is 1 meV an atom lower, which isn't used.", "method": "Plane-wave PAW DFT. rev-vdW-DF2 made the structures and vibrations, from starts that learned potentials proposed, and r²SCAN+rVV10, optB88-vdW and RPBE are single points on those structures. optB88-vdW is close kin to rev-vdW-DF2, so their agreement shows little, and RPBE has no dispersion, so it binds large fragments too weakly. A star marks what is adsorbed. Each fragment is alone in its cell on a clean face, where a film that grows is crowded and rough. Energies are electronic, with no zero-point energy unless they say so. The slab is Al32Ru32, with its lowest 32 atoms held, in a cell of 1.01 nm² by 22.5 Å, with a dipole correction. Its k-mesh is 2×2 shifted for structures and 3×3 for energies, which are extrapolated from a Gaussian smearing of 0.2 eV. Each energy had a search for lower electronic states. rev-vdW-DF2's also tested for a magnet, and the other methods have spin only where it found one. Free molecules and solids were relaxed in rev-vdW-DF2 too, in cells and meshes of their own, and each method has one cutoff for them and the slab. Atoms count as bonded within 1.22 times the sum of their covalent radii plus 0.1 Å, and hollows of different stacking aren't told apart. Wavenumbers are with the slab held still, so by the reduced mass the stretch of a bond to one of its atoms is too low, by up to about half where that atom is much the lighter.", "search": "The learned potential PET-MAD relaxed 112 starts, which were made by docking it at random sites. It then tried 64 changes to the lowest. Another learned potential relaxed 144 more starts. DFT relaxed 5 of the proposed structures.", "known_errors": ["Against 9 binding energies of H, O and small molecules on Ru, Rh and Ir, derived from measurements, the mean absolute error was 0.33 eV (29% of the mean size) in rev-vdW-DF2, 0.49 (43%) in r²SCAN+rVV10, 0.33 (29%) in optB88-vdW and 0.29 (25%) in RPBE. In rev-vdW-DF2, all of them were too strong. RPBE's error is mostly that of NH₃ and two alkanes, which it binds too weakly or not at all. In rev-vdW-DF2, 7 differences between them of over 0.2 eV (0.61 on average) were 25% off, and 100% had the right sign. So rev-vdW-DF2 missed our pass mark (0.2 eV and 25%, with differences under 50% off and 85% right in sign). Trends between faces are barely tested. No measured case had a halogen, a precursor or a large ligand, or was on Mo or a compound.", "A random 75 early fragments were searched again, about three times as hard and from another seed. In rev-vdW-DF2 that found a state over 0.1 eV lower (3% of a mean formation energy) in 6 of them, by at most 0.8 eV. The larger ones among them had had about 50 to 65 starts on PET-MAD, where later ones have 112."], "first_starts_that_became_something_else_on_PET-MAD": {"CHCCHC*": 2}, "adsorption_energy_eV": {"reaction": "CHCCCH(g) → CHCCCH*", "rev-vdW-DF2": -4.14, "r²SCAN+rVV10": -4.59, "optB88-vdW": -3.83, "RPBE": -2.97, "range": "1.62 eV, 42% of their mean size (0.76 eV without RPBE)", "signs": "agree"}, "formation_energy_eV": {"reaction": "4 CH4(g) → CHCCCH* + 7 H2(g)", "rev-vdW-DF2": 4.71, "r²SCAN+rVV10": 5.14, "optB88-vdW": 4.88, "RPBE": 6.04, "range": "1.33 eV, 26% of their mean size (0.43 eV without RPBE)", "signs": "agree"}, "desorption": {"about": "Whole, by detailed balance with an ideal gas, assuming that every collision sticks with no barrier, on 15 sites a nm². It may react sooner. The adsorbate's atoms vibrate harmonically on a rigid slab, with imaginary modes and those under 50 cm⁻¹ raised to that, which understates the entropy of what is loosely bound.", "°C": [200, 300, 400], "rev-vdW-DF2_zero_point_change_on_adsorbing_eV": 0.04, "free_energy_of_adsorption_at_10_Pa_eV": {"rev-vdW-DF2": [-2.78, -2.49, -2.2], "r²SCAN+rVV10": [-3.22, -2.93, -2.64], "optB88-vdW": [-2.47, -2.18, -1.89], "RPBE": [-1.61, -1.32, -1.03]}, "log10_rate_constant_per_s": {"rev-vdW-DF2": [-25.5, -17.8, -12.5], "r²SCAN+rVV10": [-30.3, -21.8, -15.8], "optB88-vdW": [-22.2, -15.1, -10.1], "RPBE": [-13.1, -7.6, -3.7], "range": [17.2, 14.2, 12.1], "range_without_RPBE": [8.1, 6.7, 5.7]}}, "in_rev-vdW-DF2": {"bonded": "C to 2 Ru (×2); C to 1 Al and 1 Ru (×2)", "bonds_to_the_slab_Å": {"C1–Ru(s)": [2.08, 2.15], "C3–Ru(s)": [2.11], "C3–Al(s)": [2.11], "C4–Ru(s)": [2.11], "C4–Al(s)": [2.11], "C5–Ru(s)": [2.08, 2.15]}, "own_bonds_Å": {"C1–H2": 1.1, "C1–C3": 1.42, "C3–C4": 1.38, "C4–C5": 1.42, "C5–H6": 1.1}, "bader_charge_e": -1.44, "bader_charges_e": {"C1": -0.32, "H2": 0.07, "C3": -0.47, "C4": -0.47, "C5": -0.32, "H6": 0.07}, "work_function_eV": {"clean": 4.91, "with_it": 4.76}, "d_band_centre_of_the_bonded_atoms_when_clean_eV": -0.83, "largest_move_of_a_slab_atom_Å": 0.28, "wavenumbers_cm-1": "242 255 315 347 421 442 492 524 568 678 701 810 988 999 1163 1499 2978 2978", "poses_and_their_eV_above_it_on_the_structures_mesh": [["C to 2 Ru (×2); C to 1 Al and 1 Ru (×2)", 0.0], ["C to 1 Al and 2 Ru (×2); C to 2 Al and 1 Ru (×2)", 0.24], ["C to 1 Al and 2 Ru (×3); C to 1 Al", 0.64], ["C to 1 Al and 1 Ru (×4)", 0.76]], "structure_Å": "C1 0.00 0.00 1.60; H2 0.41 -0.45 2.51; C3 -0.40 1.35 1.51; C4 -1.52 2.15 1.51; C5 -2.93 2.07 1.60; H6 -3.50 2.31 2.51; Ru(s) -0.54 -1.36 0.11; Ru(s) 1.16 1.04 0.12; Al(s) -1.50 0.99 -0.26; Ru(s) -2.33 3.51 0.12; Ru(s) -4.04 1.11 0.11"}, "run_times": ["a search for a fragment's poses with the learned potential PET-MAD (70 atoms): 250 s on 16 vCPUs (AMD EPYC).", "relaxations with a learned potential, and not DFT (70 atoms): 6 s on one shared H100.", "rev-vdW-DF2 relaxation of a slab, 6 runs (64 to 70 atoms): 22 to 139 s each on 16 vCPUs (AMD EPYC, Intel Xeon).", "rev-vdW-DF2 single point on a slab, with a search for lower electronic states, 3 runs (64 to 70 atoms): 40 to 566 s each on 16 vCPUs (Intel Xeon).", "r²SCAN+rVV10 single point on a slab, with a search for lower electronic states, 2 runs (64 to 70 atoms): 60 to 121 s each on 16 vCPUs (AMD EPYC, Intel Xeon).", "optB88-vdW single point on a slab, with a search for lower electronic states, 2 runs (64 to 70 atoms): 61 to 91 s each on 16 vCPUs (Intel Xeon).", "RPBE single point on a slab, with a search for lower electronic states, 2 runs (64 to 70 atoms): 22 to 28 s each on 16 vCPUs (Intel Xeon).", "rev-vdW-DF2 force constants of an adsorbate by finite differences in the DFT code (70 atoms): 415 s on 16 vCPUs (AMD EPYC)."]}